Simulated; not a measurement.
{"formula": "La2Zn4Al3Si", "space_group": "P-4m2", "property": "plasma frequency and Fermi velocity", "method": {"name": "r²SCAN", "program": "The DFT code and BoltzTraP2 26.3.1", "known_error": "In our tests on 28 metals, its plasma frequencies missed the measured ones by 13% in the median and were mostly too high, most of all in the magnets Fe and FeSn, at 1.7 and 2.6 times the measured."}, "notes": ["BoltzTraP2 interpolated the bands from 1672 irreducible k-points. The sums over the Fermi surface are at 300 K, without spin–orbit coupling. The plasma frequency is Drude's, unscreened. All electrons are taken to have one mean free path λ, which isn't calculated. Correlations that make electrons heavier are left out."], "structure": {"cell": {"a": 4.31, "c": 10.538}, "sites": [["La", "2g", 0, 0.5, 0.2516], ["Zn", "1a", 0, 0, 0], ["Zn", "1b", 0.5, 0.5, 0], ["Zn", "2g", 0, 0.5, 0.6321], ["Al", "1c", 0.5, 0.5, 0.5], ["Al", "2g", 0, 0.5, 0.8698], ["Si", "1d", 0, 0, 0.5]], "relaxed_in": "r²SCAN", "starting_structure": "a calculated one from the Alexandria database"}, "values": {"plasma_frequency_eV": 3.56, "rms_fermi_velocity_1e5_m_per_s": 5.95, "resistivity_times_mean_free_path_1e-16_ohm_m2": 25.4, "lowest_plasma_frequency_eV": 2.49, "highest_plasma_frequency_eV": 3.98, "resistivity_times_mean_free_path_along_best_axis_1e-16_ohm_m2": 21.4, "resistivity_times_mean_free_path_along_worst_axis_1e-16_ohm_m2": 40.0}, "ground_state": {"method": "r²SCAN", "program": "dft", "energy_above_hull_meV_per_atom": 56, "magnetic_order": "none"}, "notes_on_the_results": {"notes": ["The plasma frequency is 3.98 eV in the ab plane and 2.49 along c, with a root mean square of 3.56. On their own k-mesh, these sums have 0.27 states per eV and atom at the Fermi level.", "The resistivity times λ is 21.4 × 10⁻¹⁶ Ω m² in the ab plane and 40.0 along c, with a harmonic mean of 25.4."]}, "run_times": {"this_property": ["r²SCAN single point with band energies (10 atoms, 256 k-points, bands at 50 k-points): 27 s on 4 vCPUs (AMD EPYC).", "r²SCAN single point with band energies, 8 runs (10 atoms, 256 k-points): from 9 s (bands at 252 k-points) to 55 s (bands at 1,672 k-points) on 16 vCPUs (AMD EPYC), summing to 2.9 min.", "BoltzTraP2, band interpolation and Boltzmann transport, 5 runs (10 atoms, 5 bands): from 4 s (50 irreducible k-points) to 20 s (1,672 irreducible k-points) on 4 vCPUs (AMD EPYC), summing to 38 s.", "Together these used 50 vCPU-minutes."]}}